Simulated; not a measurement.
{"formula": "NiRh2Cu", "space_group": "P4mm", "property": "relaxed structure and formation energy", "method": {"name": "r²SCAN", "program": "dft", "known_error": "On magnetic metals in our tests, it missed measured formation enthalpies by 0.08 eV per atom and volumes by 2% on average. Its competing phases and elements may have used any of our builds. Put on one zero, their energies agreed within 0.13 meV per atom in nine of ten, but about one magnetic run in fifty ended in another state."}, "notes": ["A learned potential took the relaxation's first steps, and DFT finished it. No distortion of lower symmetry was looked for, except any that an order of spins or orbitals brings, so the crystal may be unstable against one.", "The hull is built from a list of measured and predicted phases of these elements, in the same method. Most of those were relaxed by a learned potential and then loosely by DFT, which in a few left the potential's cell as it was.", "In our tests the cohesive energies of 22 transition metals missed by 0.4 eV per atom on average, and a compound carries its elements' errors in proportion.", "The states at the Fermi level are averaged over about 0.1 eV.", "A label such as Rh1 counts that element's sites, in the structure's order.", "The formation energy is relative to ferromagnetic fcc Ni, fcc Rh and fcc Cu.", "Our list of phases has no other structure of this formula, so none was compared.", "r²SCAN can give a metal moments that are too large, or that the real one lacks, and can choose the wrong order."], "structure": {"cell": {"a": 2.661, "c": 7.053}, "sites": [["Ni", "1a", 0, 0, 0], ["Rh", "1a", 0, 0, 0.4876], ["Rh", "1b", 0.5, 0.5, 0.753], ["Cu", "1b", 0.5, 0.5, 0.2294]], "relaxed_in": "r²SCAN", "before_relaxation": {"source": "a calculated one from the Alexandria database", "space_group": "P4mm", "cell": {"a": 2.701, "c": 7.095}, "sites": [["Ni", "1a", 0, 0, 0], ["Rh", "1a", 0, 0, 0.4902], ["Rh", "1b", 0.5, 0.5, 0.7544], ["Cu", "1b", 0.5, 0.5, 0.2297]]}}, "values": {"formation_energy_eV_per_atom": 0.059, "energy_above_hull_meV_per_atom": 60, "cohesive_energy_eV_per_atom": 4.8, "band_gap_eV": 0.0, "states_at_fermi_level_per_eV_per_atom": 1.05, "unenhanced_sommerfeld_coefficient_mJ_per_K2_per_mol_of_atoms": 2.47, "density_g_per_cm3": 10.91, "volume_Å3_per_atom": 12.49, "magnetic_order": "ferromagnetic", "kind_of_order_is_decided_in_this_method": true, "net_moment_μB_per_formula_unit": 1.29, "dimensions_of_bonding": 3, "is_polar": true, "nearest_neighbours_Å": {"Ni–Cu": 2.48, "Ni–Rh": 2.56, "Rh–Cu": 2.62}, "neighbours": {"Ni": "4 Cu at 2.48 Å, 4 Rh at 2.56 Å and 4 Ni at 2.66 Å [cuboctahedron]", "Rh1": "4 Cu at 2.62 Å and 8 Rh (4 at 2.65 and 4 at 2.66 Å) [cuboctahedron]", "Rh2": "4 Ni at 2.56 Å and 8 Rh (4 at 2.65 and 4 at 2.66 Å) [cuboctahedron]", "Cu": "4 Ni at 2.48 Å, 4 Rh at 2.62 Å and 4 Cu at 2.66 Å [cuboctahedron]"}, "lowest_mixture_of_other_formulas": [{"formula": "Rh", "share_of_atoms": 0.438}, {"formula": "Ni4Rh", "space_group": "I4/m", "share_of_atoms": 0.312, "formation_energy_eV_per_atom": -0.002, "structure_is_from": "Alexandria"}, {"formula": "Cu", "share_of_atoms": 0.25}], "energy_above_that_mixture_meV_per_atom": 60}, "run_times": {"relaxation_and_ground_state": ["The learned potential PET-OMat, first guess at the structure, which DFT may not use (4 atoms): 6 s on 4 vCPUs (AMD EPYC).", "r²SCAN single point, 11 runs: from 5 s (4 atoms, 845 k-points, light settings) to 91 s (16 atoms, 196 k-points, spin-polarised, light settings) on 4 vCPUs (Intel Xeon), summing to 4.3 min.", "r²SCAN single point, 5 runs (spin-polarised): from 12 s (8 atoms, 384 k-points, light settings) to 51 s (16 atoms, 192 k-points, light settings) on 16 vCPUs (Intel Xeon), summing to 2.7 min.", "r²SCAN relaxation (4 atoms, 726 k-points, spin-polarised, 5 steps): 38 s on 4 vCPUs (Intel Xeon).", "r²SCAN relaxation (4 atoms, 4,332 k-points, spin-polarised, 5 steps): 36 s on 16 vCPUs (Intel Xeon).", "r²SCAN single point, 2 runs (8 atoms, spin-polarised, light settings): 4.1 min (384 k-points) and 4.5 min (400 k-points) on 4 vCPUs (Intel Xeon).", "r²SCAN single point with band energies (4 atoms, 4,332 k-points, bands at 381 k-points, spin-polarised): 33 s on 16 vCPUs (Intel Xeon).", "Together these used 1.9 vCPU-hours."]}}